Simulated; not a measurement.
{"title": "Selective deposition: binding and first reactions of MoO₂Cl₂ [dichlorodioxomolybdenum] on Ru(0001), with a full layer of H in fcc hollows", "notation": "A star marks what is bound to the surface.", "series": [{"series": "Selective deposition: MoO₂Cl₂ [dichlorodioxomolybdenum] on each surface", "what_changes": "the surface"}, {"series": "Selective deposition: each precursor on Ru(0001), with a full layer of H in fcc hollows", "what_changes": "the precursor"}], "method": {"slab": "The slab was cut from the bulk crystal, with 4 atomic layers. The lowest 2 are held at the bulk's places. For this record DFT relaxed all but the 32 held atoms of the slab's 80 (Ru₆₄H₁₆), in a periodic cell of 10.79 by 10.79 Å at 120° (1.01 nm²) that is 25 Å high.", "dft": "Plane-wave PAW DFT, with a cutoff of 540 eV (around which the plane waves fade out), a 3×3 mesh of k-points shifted from Γ by 0.5 and 0.5 of a step, Gaussian smearing of 0.2 eV and a dipole correction. Each gas is one molecule in a box, at the same cutoff. Structures were converged on r²SCAN+rVV10's own forces, to 0.03 eV/Å unless a doubt says otherwise, by our optimiser, in which a learned potential only chooses the next point. Each energy is then a single point with a search for lower electronic states, magnetic ones included. The values in optB88-vdW, rev-vdW-DF2 and RPBE are such single points on r²SCAN+rVV10's structures, and not those methods' own minima or saddles. RPBE has no dispersion term, so can put a state that dispersion binds, as it does a large adsorbed molecule, far too high.", "search_for_poses": "Poses of the whole molecule were proposed by the learned potential PET-MAD-S 1.6.0 and another learned potential, from 208 starts and by brief heating. DFT relaxed 6 of the lowest. The bound state is the lowest that stayed whole, of those and of the reactions' own starts, and a lower one may exist.", "search_for_reactions": "The sorts of reaction were chosen by rule, from the molecule's groups and the face's sites. Each was searched with the potential PET-MAD (PET-MAD-S 1.6, learned from r²SCAN without spin), with D3(BJ) added, from many docked starts at a few sites of each kind and from the lowest poses, by climbing from half-made bonds and by driving them. DFT followed the likeliest paths of the likeliest sorts, going by their tops and by how firmly their products are held. A product is its own path's, and a lower one may lie at another site. A saddle has a negative curvature in DFT, and was followed down on both sides. No barrier was searched for between the gas, the bound state and a path's own start. A lower path, or another reaction altogether, may exist.", "warnings": "The optimiser's points go through the program's interface for dynamics, which can warn of a trajectory's energy whenever the search jumps to an unrelated structure. A real change of electronic state at a given structure shows against its single point, and is then listed as a doubt.", "states": "All of these are r²SCAN+rVV10's, unless a key names another method. An atom's number is its place in the cell, and a bonded neighbour is any atom within about 1.3 times the sum of the covalent radii, which at a saddle can be a mere contact. Energies count from the surface before the step, with any arriving gas far away. An imaginary wavenumber is from DFT's curvature along a direction that the optimiser's model gave, so its size is a lower limit. Atoms' moments are Hirshfeld's. Where a molecule has no bound empty level, its LUMO is a state of its box. A d band's centre is taken from 10 eV below the Fermi level to 5 eV above. The dipole is the whole cell's, and is positive where its positive end is on top. Lists of vibrations hold the other atoms still, and so can give a smaller imaginary one. Positions are those of the molecule and the atoms that hold it, with the vacuum along +z."}, "known_errors": ["This method's transition states missed our check against measurements: r²SCAN+rVV10 put 18 of 19, mostly of small molecules on silicon and metals, lower against the gas than experiments do, and was off by 0.38 eV on average (76% of their mean size, or 3.7 decades in a rate at 250 °C), and rev-vdW-DF2 by 0.30 eV (59%). A second check judged r²SCAN+rVV10's mean errors by pass marks that we fixed beforehand. Its measurements are mostly of small molecules, and its desorptions mostly of weakly bound ones, near 200 K. The 55 free-energy barriers to desorption from metals were 22% off, mostly too high, which passes, but is no better than guessing one value for all (rev-vdW-DF2 was 30% off, mostly too low, and misses). Without Au and Ag r²SCAN+rVV10's error is 32%, which would miss. The 31 on bare oxides and graphite were 18% off, which passes (rev-vdW-DF2 was 29% off, and misses). The 20 prefactors of desorption were 1.5 decades off, mostly too high, which only just passes, but is no better than guessing one value for all. The 16 free-energy barriers to a first reaction on metals were 26% off, mostly too low, which misses (rev-vdW-DF2 was 26% off, mostly too low, and misses). The 14 free-energy barriers to a layer's decomposition on metals were 51% off, mostly too high, which misses, and is no better than guessing one value for all (rev-vdW-DF2 was 50% off, and misses). The worst was four times too high, in a perfect layer that left its fragments no free site, and 3 more layers gave no value. The 10 chances that a precursor reacts at a collision were 4.2 decades off, too high in 8, which misses, and is no better than guessing one value for all (rev-vdW-DF2 was 4.0 decades off, too high in 8, and misses). About half of those references are our estimates from the dose that saturates a face, whereas the calculation is for its best site. The 12 chances that H₂ or CH₄ reacts at a collision with a metal were 1.6 decades off, too high in 12, which passes (rev-vdW-DF2 was 1.0 decades off, too high in 10, and passes). The 43 full layers' densities were 27% off, which misses. On metals the outcome was right for 42 of 43 molecules that react on heating, and 18 of 27 that leave whole, which misses. Another 5 of its slowest cases hadn't ended. No rate was checked for a precursor of Mo, Ru or Hf, on a native oxide, or for any precursor on a layer.", "In r²SCAN+rVV10, 39 bound states moved by 0.02 eV on average (1% of the binding), and by 0.2 eV at most. The tops of 34 fastest reactions moved by 0.11 eV (11% of the barrier): four were lower by 0.1 to 0.5 eV, and three were higher, the worst by 0.8 and 1.2 eV. Once a slower reaction's top fell by 0.5 eV, which made it the fastest. Both searches share their potentials and their rules for sites, so they can miss the same path.", "Outside the rates, energies are electronic ones, extrapolated to no smearing, with no zero-point, thermal or entropy terms and no spin–orbit coupling. They hold for this slab and coverage, and the slab's size wasn't varied for this case.", "The face is one ideal slab, without steps, defects or impurities other than any that its description names, and it carries one such molecule in each cell.", "These are calculated steps on ideal slabs, and no forecast of whether or where a film grows, even where the methods agree. A rule that we built on such steps called 22 of 50 published cases of selective deposition rightly (44%), where always saying “no selectivity” gets 25."], "doubts": ["A ligand's leaving with one of the face's H wasn't among the sorts that were searched, and its top might be lower."], "binding": {"value": {"quantity": "adsorption energy, which is negative where it binds. With its sign turned it's the barrier to desorption, if none lies in the way of adsorption", "eV": {"r²SCAN+rVV10": -0.48, "optB88-vdW": -0.5, "rev-vdW-DF2": -0.37, "RPBE": 0.27}, "agreement": "The slab's 3 methods with dispersion agree on the sign, and span 0.13 eV, or 27% of r²SCAN+rVV10's value. RPBE, without dispersion, has the opposite sign to r²SCAN+rVV10."}, "relaxed_poses_above_the_lowest_in_r²SCAN+rVV10_eV": "0.00, 0.00, 0.01, 0.01, 0.04, 0.48. These are the relaxations' own energies, before any search for a lower magnetic state.", "held_by": "no bond or hydrogen bond, going by distances", "shortest_distances_Å": {"its O to the face's Ru": 3.35}, "states": {"the surface alone": {"bonded_neighbours_Å": {"Ru54": "H69 1.87, H74 1.87, H73 1.87, 9 Ru at 2.62 to 2.70", "H69": "Ru50 1.87, Ru54 1.87, Ru49 1.87"}, "bader_charges_e": {"Ru54": 0.21, "H69": -0.25}, "work_function_eV": 5.07, "d_band_centres_from_the_fermi_level_eV": {"Ru54": -1.93}, "dipole_e_Å": 0.05}, "the free molecule": {"bonded_neighbours_Å": {"Mo81": "O83 1.68, O82 1.68, Cl85 2.25, Cl84 2.25", "O83": "Mo81 1.68"}, "bader_charges_e": {"Mo81": 2.46, "O83": -0.75}, "homo_lumo_gap_eV": {"r²SCAN+rVV10": 4.18}}, "the bound molecule": {"bonded_neighbours_Å": {"Ru54": "H69 1.88, H73 1.88, H74 1.88, 9 Ru at 2.62 to 2.70", "H69": "Ru49 1.86, Ru50 1.86, Ru54 1.88", "Mo81": "O82 1.67, O83 1.68, Cl85 2.25, Cl84 2.25", "O83": "Mo81 1.68"}, "bader_charges_e": {"Ru54": 0.23, "H69": -0.27, "Mo81": 2.45, "O83": -0.78, "sum over the atoms from the gas": -0.05}, "work_function_eV": 5.24, "dipole_e_Å": -0.04}}, "vibrations": {"method": "r²SCAN+rVV10, harmonic, with imaginary wavenumbers written as negative", "moving_atoms": "Cl2MoO2", "zero_point_energy_less_the_reactants_eV": 0.01, "wavenumbers_per_cm": [1027, 992, 451, 428, 341, 241, 207, 170, 114, 48, 46, 39, 16, 12, 11]}, "positions_Å": "Ru49 1.35 0.78 12.34; Ru50 0.00 3.12 12.34; Ru54 2.70 3.12 12.35; H69 1.33 2.33 13.37; Mo81 1.62 2.48 16.62; O82 2.04 2.73 18.22; O83 2.83 3.19 15.69; Cl84 -0.34 3.50 16.20; Cl85 1.54 0.27 16.21"}, "reactions": [{"sort": "scission of its Mo–Cl bond", "equation": "MoO₂Cl₂ → MoO₂Cl* + Cl*", "reacting_bonds": {"where_the_path's_search_began": "with only the ligand brought to a RuH₃ bonded to nine Ru", "bonds_to_break": ["Mo81–Cl85"], "pairs_that_the_search_drew_together": ["Cl85–Ru52"]}, "outcome": "One saddle was found on the path. Another proposed path has a saddle 0.49 eV lower in r²SCAN+rVV10, but was passed over, as its product was poorer or its other stages higher or not found. The product has a lower form, which a learned potential found and DFT relaxed, and the way to it wasn't calculated. The reaction energy is that form's.", "values": [{"quantity": "barrier, from the bound molecule to the highest saddle", "eV": {"r²SCAN+rVV10": 0.95, "optB88-vdW": 1.07, "rev-vdW-DF2": 1.01, "RPBE": 1.61}, "agreement": "The slab's 3 methods with dispersion span 0.12 eV, or 13% of r²SCAN+rVV10's value."}, {"quantity": "energy of the highest saddle, from the reactants apart", "eV": {"r²SCAN+rVV10": 0.47, "optB88-vdW": 0.57, "rev-vdW-DF2": 0.64, "RPBE": 1.88}, "agreement": "The slab's 3 methods with dispersion agree on the sign, and span 0.17 eV, or 36% of r²SCAN+rVV10's value. RPBE, without dispersion, has the same sign as r²SCAN+rVV10."}, {"quantity": "reaction energy with all the products on the surface, from the reactants apart", "eV": {"r²SCAN+rVV10": -0.41, "optB88-vdW": -0.16, "rev-vdW-DF2": -0.13, "RPBE": 1.21}, "agreement": "The slab's 3 methods with dispersion agree on the sign, and span 0.28 eV, or 68% of r²SCAN+rVV10's value. RPBE, without dispersion, has the opposite sign to r²SCAN+rVV10."}], "states": [{"state": "the path's start", "is": "a minimum", "lengths_Å": {"Mo81–Cl85": 2.25, "Cl85–Ru52": 3.99}, "bonded_neighbours_Å": {"Ru52": "H67 1.86, H71 1.86, H72 1.87, 9 Ru at 2.62 to 2.70", "Mo81": "O82 1.68, O83 1.68, Cl84 2.25, Cl85 2.25", "Cl85": "Mo81 2.25"}, "bader_charges_e": {"Ru52": 0.21, "Mo81": 2.44, "Cl85": -0.49, "sum over the atoms from the gas": -0.07}, "work_function_eV": 4.81, "dipole_e_Å": 0.2}, {"state": "the saddle", "is": "a saddle", "energy_eV": 0.47, "lengths_Å": {"Mo81–Cl85": 3.35, "Cl85–Ru52": 2.44}, "imaginary_wavenumber_per_cm": 126, "bonded_neighbours_Å": {"Ru52": "H67 1.92, H71 1.96, Cl85 2.44, 9 Ru at 2.63 to 2.78", "Mo81": "O82 1.68, O83 1.68, Cl84 2.26, Ru51 2.68", "Cl85": "Ru52 2.44"}, "bader_charges_e": {"Mo81": 2.26, "Cl85": -0.48, "sum over the atoms from the gas": -0.25}, "work_function_eV": 5.96, "other_bonds_since_the_reactants": "Ru51–Mo81 formed, and Ru52–H72 parted"}, {"state": "the path's end", "is": "a minimum", "energy_eV": 0.21, "lengths_Å": {"Mo81–Cl85": 3.96, "Cl85–Ru52": 2.45}, "bonded_neighbours_Å": {"Ru52": "H67 1.91, H71 1.91, Cl85 2.45, 9 Ru at 2.61 to 2.76", "Mo81": "O83 1.69, O82 1.69, Cl84 2.27, Ru51 2.63", "Cl85": "Ru52 2.45, Ru53 2.67, Ru49 2.69"}, "bader_charges_e": {"Ru52": 0.26, "Mo81": 2.24, "Cl85": -0.44, "sum over the atoms from the gas": -0.27}, "work_function_eV": 5.74, "dipole_e_Å": -0.33, "other_bonds_since_the_reactants": "Ru49–Cl85, Ru51–Mo81, Ru53–Cl85 and Ru54–H72 formed, and Ru52–H72 parted"}, {"state": "the settled product", "bonded_neighbours_Å": {"Ru52": "H67 1.90, H71 1.91, Cl85 2.48, 9 Ru at 2.62 to 2.73", "Mo81": "O82 1.69, O83 1.69, Cl84 2.27, Ru50 2.64", "Cl85": "Ru49 2.47, Ru53 2.47, Ru52 2.48"}, "bader_charges_e": {"Ru52": 0.26, "Mo81": 2.23, "Cl85": -0.41}, "work_function_eV": 5.7, "dipole_e_Å": -0.31}], "vibrations_at_its_top": {"method": "r²SCAN+rVV10, harmonic, with imaginary wavenumbers written as negative", "moving_atoms": "HCl2MoO2", "zero_point_energy_less_the_reactants_eV": -0.01, "wavenumbers_per_cm": [1270, 1122, 1003, 967, 423, 383, 359, 253, 219, 197, 157, 129, 106, 76, 58, 39, 33, -86]}, "positions_Å": {"the saddle": "Ru51 -1.35 5.44 12.50; Ru52 -2.71 7.84 12.40; Mo81 -1.40 5.32 15.17; O82 -2.96 5.40 15.79; O83 -0.86 3.76 15.53; Cl84 0.04 6.70 16.25; Cl85 -2.66 8.40 14.77", "the settled product": "Ru49 -4.03 10.09 12.34; Ru50 -5.42 12.47 12.49; Ru52 -2.70 7.81 12.35; Ru53 -1.36 10.10 12.35; Mo81 -5.63 12.51 15.12; O82 -5.22 10.97 15.67; O83 -4.48 13.59 15.72; Cl84 -7.65 13.06 16.01; Cl85 -2.70 9.35 14.29"}}, {"sort": "scission of its Mo–O bond", "equation": "MoO₂Cl₂ → MoOCl₂* + O*", "reacting_bonds": {"where_the_path's_search_began": "with only the ligand brought to a RuH₃ bonded to nine Ru", "bonds_to_break": ["Mo81–O82"], "pairs_that_the_search_drew_together": ["O82–Ru52"]}, "outcome": "One saddle was found on the path. The product has a lower form, which a learned potential found and DFT relaxed, and the way to it wasn't calculated. The reaction energy is that form's.", "values": [{"quantity": "barrier, from the bound molecule to the highest saddle", "eV": {"optB88-vdW": 1.1, "rev-vdW-DF2": 1.03, "RPBE": 1.75}}, {"quantity": "energy of the highest saddle, from the reactants apart", "eV": {"optB88-vdW": 0.6, "rev-vdW-DF2": 0.66, "RPBE": 2.02}}, {"quantity": "reaction energy with all the products on the surface, from the reactants apart", "eV": {"r²SCAN+rVV10": 0.27, "optB88-vdW": 0.42, "RPBE": 1.85}}], "states": [{"state": "the saddle", "is": "a saddle", "lengths_Å": {"Mo81–O82": 2.99, "O82–Ru52": 2.02}, "imaginary_wavenumber_per_cm": 37, "bonded_neighbours_Å": {"Ru52": "H67 1.86, H71 1.88, O82 2.02, 9 Ru at 2.59 to 2.78", "Mo81": "O83 1.66, H68 2.00, Cl85 2.28, Cl84 2.29, Ru49 2.74, Ru61 2.97", "O82": "Ru49 2.01, Ru53 2.01, Ru52 2.02"}, "bader_charges_e": {"Ru52": 0.37, "Mo81": 1.96, "O82": -0.85, "sum over the atoms from the gas": -0.58}, "moments_muB": {"cell": 0.39, "Ru52": 0.02, "Mo81": 0.42, "O82": 0.0}, "work_function_eV": 5.71, "dipole_e_Å": -0.31, "other_bonds_since_the_reactants": "Ru49–Mo81, Ru49–O82, Ru53–O82, Ru56–H72, Ru61–Mo81 and H68–Mo81 formed, and Ru49–H72, Ru52–H72 and Ru53–H72 parted"}, {"state": "the settled product", "bonded_neighbours_Å": {"Ru52": "H67 1.86, H71 1.87, O82 2.01, 9 Ru at 2.55 to 2.81", "Mo81": "O83 1.66, H70 2.05, H65 2.07, Cl84 2.29, Cl85 2.29, Ru50 2.76, Ru51 3.02, Ru62 3.05", "O82": "Ru49 2.01, Ru53 2.01, Ru52 2.01"}, "bader_charges_e": {"Ru52": 0.38, "Mo81": 1.93, "O82": -0.82}, "work_function_eV": 5.89, "dipole_e_Å": -0.41}]}], "rates": {"about": "Rates are by transition-state theory, from each named method's energies on r²SCAN+rVV10's structures, with a value for each temperature. The spread is the range of the methods' logarithms. rev-vdW-DF2 and optB88-vdW are close kin, so their agreement shows little. Gases are ideal, with their translation, rigid rotation, symmetry number and spin. Calculated vibrations are r²SCAN+rVV10's harmonic ones, of the whole molecule and of the surface's light atoms that it engages. A small imaginary one counts as real, and any under 50 cm⁻¹ is raised to that. Every site is taken to cover 0.2 nm², to match the calculated one, to ignore its neighbours and to trap each molecule that strikes it while it's empty. Desorption follows from that by detailed balance. “At once” marks a constant over kT/h, about 10¹³ s⁻¹, where this theory fails and no spread is given. A reaction's rate is how fast an unreacted site is converted for good, if that were its only reaction. A product can fall back until its by-product leaves, or until a further step uses it up, which is assumed to take a second. Only the time that a site spends unreacted is counted, so a rate can exceed that step's. The rate includes the wait for a molecule, so it can't exceed the collisions, and methods that all reach that limit may still differ on the barrier. Tunnelling, other conformers and a weakly bound molecule's free gliding are left out, so the spread isn't the whole error. These are single steps on an ideal face, and not rates of growth.", "celsius": [150, 250, 350, 450], "gas_pressure_Pa": 10, "log10_collisions_with_a_site_per_second": [4.3, 4.2, 4.2, 4.1], "the_whole_molecule": {"vibrations": "calculated", "entropy_of_adsorption_J_per_mol_K_at_250_C_and_1_bar": -156, "desorption": {"log10_prefactor_per_second_at_250_C": 16.2, "log10_rate_constant_per_second": {"r²SCAN+rVV10": [11.8, 12.6, "at once", "at once"], "rev-vdW-DF2": ["at once", "at once", "at once", "at once"], "optB88-vdW": [11.5, 12.4, 13.0, "at once"]}}, "log10_share_of_sites_taken_if_it_did_not_react": {"r²SCAN+rVV10": [-7.5, -8.4, -9.0, -9.4], "rev-vdW-DF2": [-8.8, -9.5, -9.9, -10.2], "optB88-vdW": [-7.3, -8.2, -8.9, -9.3], "spread": [1.5, 1.3, 1.0, 0.9]}}, "reactions": [{"equation": "MoO₂Cl₂ → MoO₂Cl* + Cl*", "note": "By r²SCAN+rVV10 at 150 °C its product mostly falls back, so its rate rests on the assumed further step, and would be higher if that is quicker, as when its parts move apart on the metal or one of them desorbs.", "vibrations": "calculated", "over_its_transition_state_from_the_bound_molecule": {"log10_prefactor_per_second_at_250_C": 12.1, "log10_rate_constant_per_second": {"r²SCAN+rVV10": [0.9, 3.0, 4.5, 5.5], "rev-vdW-DF2": [0.1, 2.4, 5.1], "optB88-vdW": [-0.5, 1.9, 3.5, 4.7]}}, "log10_reverse_rate_constant_per_second": {"r²SCAN+rVV10": [2.8, 4.8, 6.1, 7.0], "rev-vdW-DF2": [4.1, 5.8, 6.9, 7.8], "optB88-vdW": [4.7, 6.3, 7.3, 8.1], "spread": [1.9, 1.5, 1.2, 1.1]}, "log10_rate_of_first_reaching_its_product_per_site_per_second": {"r²SCAN+rVV10": [-6.6, -5.4, -4.5], "rev-vdW-DF2": [-8.7, -7.1, -5.9, -5.1], "optB88-vdW": [-7.8, -6.4, -5.3, -4.6]}, "log10_rate_per_site_per_second_if_it_were_the_only_reaction": {"r²SCAN+rVV10": [-9.4, -10.1, -10.6, -10.9], "rev-vdW-DF2": [-12.8, -12.8, -12.9, -12.9], "optB88-vdW": [-12.5, -12.6, -12.7, -12.7], "spread": [3.4, 2.7, 2.3, 2.0]}}, {"equation": "MoO₂Cl₂ → MoOCl₂* + O*", "note": "By r²SCAN+rVV10 at 150 °C its product mostly falls back, so its rate rests on the assumed further step, and would be higher if that is quicker, as when its parts move apart on the metal or one of them desorbs.", "vibrations": "calculated", "over_its_transition_state_from_the_bound_molecule": {"log10_prefactor_per_second_at_250_C": 11.5, "log10_rate_constant_per_second": {"rev-vdW-DF2": [-0.9, 1.5, 3.1, 4.3], "optB88-vdW": [-1.7, 0.8, 3.8]}}, "log10_rate_per_site_per_second_if_it_were_the_only_reaction": {"r²SCAN+rVV10": [-17.0, -16.3, -15.7, -15.3], "rev-vdW-DF2": [-19.3, -18.1, -17.2, -16.6], "optB88-vdW": [-18.9, -17.8, -17.0, -16.4], "spread": [2.3, 1.8, 1.5, 1.3]}}]}, "run_times": ["placing of the adsorbate's starts, by geometry alone: 2 s on 4 vCPUs (AMD EPYC).", "relaxations with a learned potential, and not DFT, 2 runs (85 atoms): 2 to 14 s each on one shared H100.", "anneals by molecular dynamics, and relaxations with a learned potential, and not DFT, 3 runs (85 atoms): 38 to 65 s each on one shared H100.", "search for poses with the learned potential PET-MAD-S 1.6.0 and D3 (85 atoms): 667 s on 16 vCPUs (Intel Xeon).", "r²SCAN+rVV10 relaxation, with the learned potential PET-MAD choosing the steps, 11 runs (80 to 85 atoms): 106 to 559 s each on 16 vCPUs (AMD EPYC, Intel Xeon).", "r²SCAN+rVV10 single point, with a search for lower electronic states, 15 runs (80 to 85 atoms): 500 to 2,484 s each on 16 vCPUs (AMD EPYC, Intel Xeon).", "r²SCAN+rVV10 relaxation of a molecule in the DFT code, with the learned potential PET-MAD choosing the steps (5 atoms): 22 s on 8 vCPUs (AMD EPYC).", "r²SCAN+rVV10 single point of a molecule in the DFT code, with a search for lower electronic states (5 atoms): 33 s on 8 vCPUs (AMD EPYC).", "search for the step's paths with the learned potential PET-MAD and D3(BJ), 2 runs (85 atoms): 3,597 to 3,834 s each on 16 vCPUs (AMD EPYC).", "r²SCAN+rVV10 search for saddles and their ends in the DFT code, with the learned potential PET-MAD choosing the steps, 3 runs (85 atoms): 2,219 to 7,692 s each on 32 vCPUs (AMD EPYC).", "rev-vdW-DF2 single point, with a search for lower electronic states, 4 runs (80 to 85 atoms): 246 to 369 s each on 16 vCPUs (AMD EPYC).", "optB88-vdW single point, with a search for lower electronic states, 4 runs (80 to 85 atoms): 232 to 677 s each on 16 vCPUs (AMD EPYC, Intel Xeon).", "RPBE single point, with a search for lower electronic states, 4 runs (80 to 85 atoms): 260 to 604 s each on 16 vCPUs (AMD EPYC, Intel Xeon).", "rev-vdW-DF2 single point of a molecule in the DFT code, with a search for lower electronic states (5 atoms): 16 s on 8 vCPUs (AMD EPYC).", "optB88-vdW single point of a molecule in the DFT code, with a search for lower electronic states (5 atoms): 15 s on 8 vCPUs (AMD EPYC).", "RPBE single point of a molecule in the DFT code, with a search for lower electronic states (5 atoms): 9 s on 8 vCPUs (AMD EPYC).", "rev-vdW-DF2 single points on 3 structures in the DFT code, with a search for lower electronic states (85 atoms): 1,458 s on 16 vCPUs (AMD EPYC).", "optB88-vdW single points on 3 structures in the DFT code, with a search for lower electronic states (85 atoms): 2,405 s on 16 vCPUs (Intel Xeon).", "RPBE single points on 3 structures in the DFT code, with a search for lower electronic states (85 atoms): 1,045 s on 16 vCPUs (AMD EPYC).", "r²SCAN+rVV10 single point, with a search for lower electronic states, 4 runs (85 atoms): 260 to 856 s each on 32 vCPUs (AMD EPYC, Intel Xeon).", "r²SCAN+rVV10 relaxation, with the learned potential PET-MAD choosing the steps (85 atoms): 1,384 s on 32 vCPUs (AMD EPYC).", "rev-vdW-DF2 single points on 3 structures in the DFT code, with a search for lower electronic states (85 atoms): 1,580 s on 32 vCPUs (Intel Xeon).", "optB88-vdW single points on 3 structures in the DFT code, with a search for lower electronic states (85 atoms): 856 s on 32 vCPUs (AMD EPYC).", "RPBE single points on 3 structures in the DFT code, with a search for lower electronic states (85 atoms): 794 s on 32 vCPUs (AMD EPYC).", "r²SCAN+rVV10 force constants by finite differences in the DFT code, 7 runs (80 to 85 atoms): 219 to 4,334 s each on 16 vCPUs (AMD EPYC, Intel Xeon).", "r²SCAN+rVV10 force constants by finite differences in the DFT code (5 atoms): 143 s on 8 vCPUs (AMD EPYC).", "r²SCAN+rVV10 force constants by finite differences in the DFT code (85 atoms): 5,466 s on 32 vCPUs (Intel Xeon)."]}